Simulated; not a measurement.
{"material": "A free film of polar orthorhombic (Pca2₁) Hf0.5Zr0.5O2 with (100) faces, 6 layers of cations thick, in a 1×2 cell, at its crystal's own lattice, bare, doped with 1 × (1 Mg for Hf and 1 O vacancy) in the cell", "series": ["A free film of polar orthorhombic (Pca2₁) Hf0.5Zr0.5O2 with (100) faces, 6 layers of cations thick, in a 1×2 cell, at its crystal's own lattice, bare, doped with 1 × (a dopant's neutral group) in the cell. What changes is the dopant.", "A free film of Hf0.5Zr0.5O2, 6 layers of cations thick, with 4 in each, at its crystal's own lattice, doped with 1 × (1 Mg for Hf and 1 O vacancy) in the cell. What changes is the phase and its face.", "A free film of a compound in the phase polar orthorhombic (Pca2₁) with (100) faces, 6 layers of cations thick, in a 1×2 cell, at its crystal's own lattice, bare, doped with 1 × (1 Mg for the host's cation and 1 O vacancy) in the cell. What changes is the compound."], "method": "Plane-wave PAW DFT in VASP 6.6.1, with static nuclei and a 600 eV cutoff, on a neutral periodic film of Zr12Hf11MgO47 with 14 Å of vacuum and a dipole correction. It was cut from the crystal's r²SCAN+rVV10 structure (indexed on a cell of 5.248, 5.039 and 5.061 Å at 90.0°, 90.2° and 90.0°), with a face of 5.039 × 10.123 Å at 90.0°. Hf and Zr fill alternate planes, which cross the film. Energies are on a 2×1 k-mesh that is shifted off Γ. Levels are on a 2×1 one with Γ, which can miss a band's edge, and so are HSE06's energies, as differences from r²SCAN+rVV10's. One-shot HSE06 is HSE06's energy and levels on r²SCAN+rVV10's orbitals, without self-consistency. There is no vibrational energy, substrate or electrode. The cell has 24 cation sites, 4 in each layer, so the dopants aren't dilute. At each depth the learned potential PET-MAD, with an electrostatic term of ours, searched their sites and surroundings, from the undoped film's r²SCAN+rVV10 structure. The dopants stay in the named layers of cations, or for an anion beside them, and anything that only balances their charge may lie about a layer further. The middle is only 2 layers under a face's, so it isn't the bulk. It is both central layers, which dopants may share, so the sign of the vacuum's step there can depend on which the search took. A dopant may also take a Zr's place, and that Zr then takes a nearby Hf's in its layer. r²SCAN+rVV10 relaxed the lowest few, with every atom free and steps from PET-MAD, and the other functionals' values are single points on the lowest that keeps the phase, or failing that the lowest. For the solution energy the undoped film takes up 1 cation of rock-salt MgO and gives off 1 cation of monoclinic HfO2. By our own mark, a doped film keeps its phase if the bonds of the half of its cations that lie furthest from the dopants are, as vectors, within 0.16 Å of the undoped film's on average.", "known_errors": ["r²SCAN+rVV10's segregation energies, against 4 estimated from annealed surfaces (Y in ZrO2 and Al2O3, Ca in MgO and Mg in Al2O3): 143% off on average (our mark is 50%), and 3 are too large in size; 4 of 4 have the right sign. This missed our marks. Their trends across dopants, and the solution energies, are unchecked.", "The crystals' ionisation energies in HSE06, one-shot or self-consistent, against 9 from photoemission on oxides and GaN: 7% off on average (our mark is 10%), and 3 are too large in size; the changes between them are 71% off (mark 50%), and 24 of 27 go the right way. This missed our marks.", "A search with twice the effort, from another seed, found a lower form, by over 0.05 eV a cell, in 3 of 35 of the dopants' depths that keep their phase. The largest gain was 1.05 eV a cell, or 70% of their mean solution energy.", "In PBEsol, Quantum ESPRESSO's energies for each area differ from VASP's by 1.1% on average, in 82 of our bare films.", "On average over the 306 of our bare Hf0.5Zr0.5O2 films that had both, one-shot HSE06 differs from self-consistent HSE06 by 0.2% in the energy for each area, +0.05 eV (+0.6%) in the ionisation energy and +0.13 eV (+2.4%) in the gap.", "A dopant's own empty level may be further off. One-shot gaps are wider than self-consistent ones by 10% in TiO2, 32% in CeO2, and within 5% of them in our other compounds that had both.", "A doped film often has several nearly tied forms, and which is lowest can change the vacuum's step by 1 eV, or as much as its whole size."], "doubts": ["Some of these results are doubtful; see the notes after them."], "thickness_at_the_crystal's_density_nm": 1.57, "segregation_energy_eV_per_Mg": {"about": "The film's energy with the dopants there, over that with them in its middle.", "in the top layer": {"r²SCAN+rVV10": -1.37, "r²SCAN": -1.246, "PBEsol": -1.218, "LDA": -1.436, "one-shot HSE06": -1.26, "methods_agree_on_the_sign": "yes"}, "in the second layer": {"r²SCAN+rVV10": -0.583, "r²SCAN": -0.564, "PBEsol": -0.61, "LDA": -0.721, "one-shot HSE06": -0.718, "methods_agree_on_the_sign": "yes"}}, "about_the_edges": "Against the vacuum beside each face. The film's own edges are its last filled and first empty levels, wherever in the film they lie.", "the_undoped_film's_own_edges_eV": {"r²SCAN+rVV10": {"top": {"ionisation_energy": 7.39, "electron_affinity": 3.5}, "bottom": {"ionisation_energy": 7.58, "electron_affinity": 3.69}, "gap": 3.89}, "one-shot HSE06": {"top": {"ionisation_energy": 8.16, "electron_affinity": 3.04}, "bottom": {"ionisation_energy": 8.35, "electron_affinity": 3.23}, "gap": 5.12}}, "about_the_sites": "Coordinations are Hoppe's effective ones, with their weighted bond lengths, and charges are Bader's. A vacancy's place is the undoped film's O site that is left over when the others are paired with the doped film's anions. Those often move so that two or more sites share the vacancy, and another of them, a few Å away, could then as well have been given.", "with_the_dopants": {"in the top layer": {"search": "PET-MAD relaxed 578 starts, of which 35 left the phase, and r²SCAN+rVV10 relaxed 3. Of PET-MAD's starts, 6 came from the forms that like dopants or hosts take. The others ended +0.00 and +0.01 eV from this one.", "r²SCAN+rVV10_change_in_the_bonds_far_from_them_A": 0.01, "that_change_in_each_layer_from_the_top_A": [0.56, 0.13, 0.03, 0.01, 0.01, 0.0], "solution_energy_eV_per_Mg": {"r²SCAN+rVV10": 0.204, "r²SCAN": 0.206, "PBEsol": 0.082, "LDA": -0.007, "one-shot HSE06": 0.126, "methods_agree_on_the_sign": "too close to tell"}, "change_from_the_undoped_film_in_the_top's_vacuum_over_the_bottom's_eV": {"r²SCAN+rVV10": -0.08, "r²SCAN": -0.08, "PBEsol": -0.1, "LDA": -0.09}, "the_film's_own_edges_eV": {"r²SCAN+rVV10": {"top": {"ionisation_energy": 7.31, "electron_affinity": 3.22}, "bottom": {"ionisation_energy": 7.59, "electron_affinity": 3.49}, "gap": 4.09}, "one-shot HSE06": {"top": {"ionisation_energy": 8.08, "electron_affinity": 2.87}, "bottom": {"ionisation_energy": 8.36, "electron_affinity": 3.15}, "gap": 5.21}}, "r²SCAN+rVV10_sites": [{"what": "Mg", "depth_under_the_top_layer_A": 0.08, "coordination": 3.8, "bond_A": 1.934, "bader_charge_e": 1.66}, {"what": "O vacancy", "depth_under_the_top_layer_A": -1.15, "distances_to_those_before_A": [2.88]}]}, "in the second layer": {"search": "PET-MAD relaxed 613 starts, of which 70 left the phase, and r²SCAN+rVV10 relaxed 7. Of PET-MAD's starts, 11 came from the forms that like dopants or hosts take. The others ended +0.04, +0.16 (out of the phase), +0.32, +0.40, +0.43 and +0.43 eV from this one.", "r²SCAN+rVV10_change_in_the_bonds_far_from_them_A": 0.06, "that_change_in_each_layer_from_the_top_A": [0.62, 0.61, 0.18, 0.06, 0.04, 0.02], "solution_energy_eV_per_Mg": {"r²SCAN+rVV10": 0.992, "r²SCAN": 0.888, "PBEsol": 0.69, "LDA": 0.708, "one-shot HSE06": 0.668, "methods_agree_on_the_sign": "yes"}, "change_from_the_undoped_film_in_the_top's_vacuum_over_the_bottom's_eV": {"r²SCAN+rVV10": 0.25, "r²SCAN": 0.26, "PBEsol": 0.21, "LDA": 0.21}, "the_film's_own_edges_eV": {"r²SCAN+rVV10": {"top": {"ionisation_energy": 7.65, "electron_affinity": 3.5}, "bottom": {"ionisation_energy": 7.59, "electron_affinity": 3.43}, "gap": 4.16}, "one-shot HSE06": {"top": {"ionisation_energy": 8.43, "electron_affinity": 3.04}, "bottom": {"ionisation_energy": 8.36, "electron_affinity": 2.97}, "gap": 5.39}}, "r²SCAN+rVV10_sites": [{"what": "Mg", "depth_under_the_top_layer_A": 2.91, "coordination": 4.8, "bond_A": 2.001, "bader_charge_e": 1.68}, {"what": "O vacancy", "depth_under_the_top_layer_A": 1.46, "distances_to_those_before_A": [2.19]}]}, "in the middle": {"search": "PET-MAD relaxed 581 starts, of which 373 left the phase, and r²SCAN+rVV10 relaxed 6. Of PET-MAD's starts, 9 came from the forms that like dopants or hosts take. The others ended -0.43 (out of the phase), +0.12, +0.16, +0.29 and +0.29 eV from this one.", "r²SCAN+rVV10_change_in_the_bonds_far_from_them_A": 0.09, "that_change_in_each_layer_from_the_top_A": [0.01, 0.03, 0.07, 0.34, 0.39, 0.32], "solution_energy_eV_per_Mg": {"r²SCAN+rVV10": 1.575, "r²SCAN": 1.453, "PBEsol": 1.299, "LDA": 1.429, "one-shot HSE06": 1.386, "methods_agree_on_the_sign": "yes"}, "change_from_the_undoped_film_in_the_top's_vacuum_over_the_bottom's_eV": {"r²SCAN+rVV10": 0.26, "r²SCAN": 0.26, "PBEsol": 0.23, "LDA": 0.22}, "the_film's_own_edges_eV": {"r²SCAN+rVV10": {"top": {"ionisation_energy": 7.63, "electron_affinity": 3.5}, "bottom": {"ionisation_energy": 7.57, "electron_affinity": 3.44}, "gap": 4.13}, "one-shot HSE06": {"top": {"ionisation_energy": 8.4, "electron_affinity": 3.04}, "bottom": {"ionisation_energy": 8.34, "electron_affinity": 2.97}, "gap": 5.36}}, "r²SCAN+rVV10_sites": [{"what": "Mg", "depth_under_the_top_layer_A": 7.93, "coordination": 4.8, "bond_A": 2.051, "bader_charge_e": 1.7}, {"what": "O vacancy", "depth_under_the_top_layer_A": 9.01, "distances_to_those_before_A": [2.35]}]}}, "r²SCAN+rVV10_structure_with_the_dopants_in_the_top_layer": {"cell_A": [[5.039, 0.0, 0.0], [0.0, 10.123, 0.0], [0.0, 0.0, 29.3]], "fractional_positions": {"O": "0.4467 0.4856 0.7613; 0.9290 0.2653 0.7591; 0.0443 0.7538 0.7553; 0.9225 0.5208 0.6992; 0.9806 0.0157 0.6981; 0.5055 0.7269 0.6903; 0.4669 0.2319 0.6862; 0.5152 0.9702 0.6736; 0.4456 0.4873 0.6703; 0.9551 0.2703 0.6637; 0.9873 0.7581 0.6614; 0.0658 0.0326 0.6091; 0.0505 0.5240 0.6074; 0.5417 0.7340 0.5968; 0.5431 0.2316 0.5947; 0.5387 0.9848 0.5842; 0.5325 0.4842 0.5839; 0.0702 0.7820 0.5699; 0.0674 0.2787 0.5688; 0.9444 0.0327 0.5186; 0.9433 0.5339 0.5184; 0.4705 0.7328 0.5055; 0.4693 0.2333 0.5047; 0.4711 0.9848 0.4945; 0.4694 0.4848 0.4944; 0.9392 0.7820 0.4792; 0.9380 0.2826 0.4790; 0.0614 0.0335 0.4285; 0.0597 0.5333 0.4283; 0.5344 0.7347 0.4158; 0.5352 0.2346 0.4155; 0.5336 0.9860 0.4030; 0.5325 0.4860 0.4029; 0.0641 0.7807 0.3895; 0.0642 0.2803 0.3893; 0.9554 0.0266 0.3372; 0.9552 0.5266 0.3372; 0.4830 0.7342 0.3276; 0.4827 0.2342 0.3274; 0.4805 0.9850 0.3084; 0.4805 0.4850 0.3082; 0.9610 0.7682 0.2996; 0.9607 0.2683 0.2995; 0.0001 0.9995 0.2442; 0.0002 0.4997 0.2442; 0.4954 0.7314 0.2388; 0.4952 0.2311 0.2387", "Zr": "0.6931 0.3686 0.7243; 0.8060 0.8500 0.7140; 0.2829 0.8672 0.6300; 0.2636 0.3518 0.6286; 0.7436 0.8577 0.5394; 0.7398 0.3587 0.5391; 0.2666 0.8594 0.4493; 0.2663 0.3595 0.4491; 0.7430 0.8609 0.3591; 0.7428 0.3608 0.3590; 0.2573 0.8605 0.2694; 0.2573 0.3605 0.2693", "Hf": "0.2463 0.6071 0.7240; 0.7361 0.1086 0.6419; 0.7305 0.5998 0.6391; 0.2650 0.6084 0.5503; 0.2712 0.1068 0.5493; 0.7354 0.6090 0.4597; 0.7366 0.1093 0.4596; 0.2656 0.6115 0.3691; 0.2667 0.1113 0.3690; 0.7422 0.6158 0.2768; 0.7420 0.1158 0.2768", "Mg": "0.1492 0.1735 0.7173"}}, "notes_on_the_results": {"doubts": ["PET-MAD hasn't shown that the film with the dopants in the second layer returns to its phase with the host's own atoms put back, so its values may include a lasting rearrangement of the host.", "The film with the dopants in the middle is only metastable. Another, in which the bonds far from them change by 0.39 Å, lies 0.43 eV a cell lower in r²SCAN+rVV10. No barrier towards the lower film was calculated, so this one may only rest on a shoulder on the way there.", "With the dopants in the middle, the bonds of a face's layer change by 0.32 Å, though the film passes our mark, so the values that count from it include that rearrangement.", "The undoped film may have such a lower form too, whether or not its own record has found one, so this doesn't show that the dopants cause it."]}, "run_times": ["a crystal's r²SCAN+rVV10 relaxation in VASP, with steps from PET-MAD, 2 runs (12 atoms): 281 to 473 s each on 16 vCPUs (AMD EPYC, Intel Xeon).", "a search of the faces with the learned potential PET-MAD, 4 runs (36 to 72 atoms): 195 to 496 s each on 16 vCPUs (AMD EPYC, Intel Xeon).", "a film's r²SCAN+rVV10 relaxation in VASP, with steps from PET-MAD, 20 runs (36 to 72 atoms): 690 to 2,071 s each on 16 vCPUs (AMD EPYC, Intel Xeon).", "a search of the dopants' sites with the learned potential PET-MAD, 12 runs (71 atoms): 199 to 646 s each on 32 vCPUs (AMD EPYC, Intel Xeon).", "a search of the dopants' sites with the learned potential PET-MAD, 5 runs (71 atoms): 20 to 178 s each on 8 vCPUs (AMD EPYC, Intel Xeon).", "a film's single points in VASP, in r²SCAN+rVV10, r²SCAN, PBEsol and the LDA, with Bader's charges by critic2, 4 runs (71 to 72 atoms): 1,575 to 2,638 s each on 16 vCPUs (AMD EPYC, Intel Xeon).", "a film's one-shot HSE06 single point in VASP, after one in r²SCAN+rVV10, 4 runs (71 to 72 atoms): 828 to 1,070 s each on 16 vCPUs (AMD EPYC, Intel Xeon).", "a crystal's single points in VASP, in r²SCAN+rVV10, r²SCAN, PBEsol and the LDA, with Bader's charges by critic2, 2 runs (2 to 24 atoms): 78 to 302 s each on 8 vCPUs (AMD EPYC).", "a crystal's one-shot HSE06 single point in VASP, after one in r²SCAN+rVV10 (24 atoms): 170 s on 16 vCPUs (AMD EPYC).", "a crystal's r²SCAN+rVV10 relaxation in VASP, with steps from PET-MAD (2 atoms): 70 s on 8 vCPUs (AMD EPYC).", "a crystal's one-shot HSE06 single point in VASP, after one in r²SCAN+rVV10, 2 runs (2 to 12 atoms): 25 to 135 s each on 8 vCPUs (AMD EPYC).", "a crystal's single points in VASP, in r²SCAN+rVV10, r²SCAN, PBEsol and the LDA, with Bader's charges by critic2 (12 atoms): 176 s on 16 vCPUs (AMD EPYC)."]}